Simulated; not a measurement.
{"formula": "C20H38N2O8", "space_group": "P-1", "property": "band gap under pressure", "method": {"name": "r²SCAN+rVV10, from cells of slightly less and more volume with the shape and atoms relaxed, at 0 K", "program": "dft", "known_error": "In our tests of r²SCAN on nine mostly stiff crystals without moments, the gap's dE/d ln V was on average 1.0 eV from the measured one and its dE/dP 7 meV per GPa, though a soft crystal's error per GPa can be many times that."}, "notes": ["Its molecules, chains or layers are only weakly bound to one another, so the modulus, and any slope per GPa, is rough.", "The remaining notes are on the crystal's structure and ground state.", "In a crystal of molecules, the gap in r²SCAN+rVV10 was typically 35 to 45% narrower than by G₀W₀ in our tests."], "caution": "Some of these results are doubtful; see the notes after them.", "values": {"gap_slope_with_pressure_meV_per_GPa": -65.8, "gap_slope_with_log_volume_eV": 0.84, "least_direct_gap_slope_with_log_volume_eV": 0.76, "hydrostatic_bulk_modulus_GPa": 12.7}, "structure": {"cell": {"a": 7.259, "b": 7.92, "c": 10.232, "alpha": 99.59, "beta": 105.22, "gamma": 107.6}, "sites": [["C", "2i", 0.0206, 0.1837, 0.1561], ["C", "2i", 0.0593, 0.2716, 0.309], ["C", "2i", 0.1474, 0.3531, 0.908], ["C", "2i", 0.1738, 0.2112, 0.6951], ["C", "2i", 0.2485, 0.4018, 0.0655], ["C", "2i", 0.2516, 0.5793, 0.459], ["C", "2i", 0.3176, 0.1505, 0.6333], ["C", "2i", 0.3398, 0.1528, 0.1555], ["C", "2i", 0.3944, 0.7463, 0.4372], ["C", "2i", 0.4602, 0.7829, 0.8724], ["H", "2i", -0.0101, 0.2531, 0.8746], ["H", "2i", 0.0405, 0.9656, 0.8651], ["H", "2i", 0.0288, 0.0951, 0.6692], ["H", "2i", 0.0771, 0.7893, 0.6622], ["H", "2i", 0.0915, 0.7758, 0.9127], ["H", "2i", 0.1399, 0.4763, 0.8749], ["H", "2i", 0.1375, 0.319, 0.6503], ["H", "2i", 0.1873, 0.2455, 0.3755], ["H", "2i", 0.1709, 0.6236, 0.527], ["H", "2i", 0.1909, 0.4961, 0.1175], ["H", "2i", 0.2301, 0.0568, 0.5274], ["H", "2i", 0.3084, 0.8098, 0.3691], ["H", "2i", 0.3396, 0.5052, 0.5123], ["H", "2i", 0.3551, 0.6554, 0.7927], ["H", "2i", 0.3899, 0.0753, 0.6982], ["H", "2i", 0.4129, 0.4749, 0.0946], ["H", "2i", 0.3947, 0.8888, 0.8638], ["H", "2i", 0.4828, 0.8468, 0.54], ["H", "2i", 0.4787, 0.7571, 0.9755], ["O", "2i", 0.1078, 0.4631, 0.3271], ["O", "2i", 0.2667, 0.2778, 0.843], ["O", "2i", 0.2983, 0.0233, 0.2093], ["O", "2i", 0.4699, 0.306, 0.6247], ["N", "2i", 0.2087, 0.2415, 0.122]], "relaxed_in": "r²SCAN+rVV10", "starting_structure": "a measured one from the Crystallography Open Database"}, "ground_state": {"method": "r²SCAN+rVV10", "program": "dft", "energy_above_hull_meV_per_atom": 183, "band_gap_eV": 5.19, "magnetic_order": "none"}, "notes_on_the_results": {"notes": ["With 2% less and more volume (steps of 0.02 in ln V), and the shape and atoms relaxed, the pressure changes by +0.28 and −0.23 GPa, which is a bulk modulus of 12.7 GPa. Each 1% of volume changes a by 0.31%, b by 0.51% and c by 0.18%, and the angles too.", "The r²SCAN+rVV10 gap changes by −16 meV when squeezed and by +17 meV when stretched, so dE/d ln V is 0.84 eV and dE/dP is −65.8 meV per GPa.", "The least direct gap changes by −15 meV when squeezed and by +15 meV when stretched, so its dE/d ln V is 0.76 eV and its dE/dP is −59.5 meV per GPa.", "A slope of under 1 eV in the volume is within the method's error, so even its sign is unsure.", "The remaining notes are on the crystal's structure and ground state.", "Its volume ends 5% smaller than in the measured structure from which it began. The calculation leaves out thermal and zero-point expansion."]}, "run_times": {"this_property": ["r²SCAN+rVV10 relaxation in a fixed cell, 11 runs (68 atoms, 100 k-points): from 25 s (4 steps) to 3.8 min (9 steps) on 16 vCPUs, summing to 22 min.", "r²SCAN+rVV10 single point with band energies, 3 runs (68 atoms, 24 k-points, bands at 56 k-points): 9 to 31 s each on 16 vCPUs, summing to 65 s.", "Together these used 6.2 vCPU-hours."]}}